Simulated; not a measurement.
{"formula": "Si", "space_group": "Cmcm", "property": "band gap", "method": {"name": "HSE06, without phonons or spin–orbit coupling, but for the values that name the coupling", "program": "dft", "known_error": "In our tests on 150 semiconductors to which it gave 1 to 4 eV, HSE06 missed the measured gap by 0.3 eV on average, and was up to about 1 eV too narrow in ionic ones."}, "notes": ["HSE06's band edges were sought on its k-mesh, at points where the ground state's bands lie at or near their edges, and where its own levels pointed to a narrower gap. So a place that symmetry doesn't fix is usually taken from those bands, and is only rough.", "Coordinates of k are in the reciprocal axes of the conventional cell."], "caution": "The crystal's structure or ground state is in some doubt; see the notes after the results.", "values": {"band_gap_eV": 1.03, "gap_type": "indirect", "valence_top_at": "zone-boundary point k = (0, 1, 0)", "conduction_bottom_at": "near k = (0, 0.73, 0.06)", "least_direct_gap_eV": 1.09, "least_direct_gap_at": "zone-boundary point k = (0, 1, 0)", "band_gap_with_spin_orbit_eV": 1.02}, "measured": ["Measured: band gap 1.35 eV (Si24, quasi-direct).", "Measured: band gap 1.29 eV (powder, optical absorption edge).", "Measured: smallest direct gap 1.39 eV (powder, optical absorption edge).", "Measured: smallest direct gap 1.51 eV (single crystal, optical absorption)."], "structure": {"cell": {"a": 3.83, "b": 10.719, "c": 12.685}, "sites": [["Si", "8f", 0, 0.0287, 0.0906], ["Si", "8f", 0, 0.2427, 0.0549], ["Si", "8f", 0, 0.4287, 0.1573]], "relaxed_in": "r²SCAN", "starting_structure": "a calculated one from the Materials Project"}, "ground_state": {"method": "r²SCAN", "program": "dft", "energy_above_hull_meV_per_atom": 110, "band_gap_eV": 0.7, "magnetic_order": "none"}, "notes_on_the_results": {"notes": ["At their nearest, the two edges' k-points lie 0.16 Å⁻¹ apart.", "The gap with spin–orbit coupling is HSE06's, less the 0.01 eV that the coupling takes from the gap in r²SCAN on this structure.", "The remaining notes are on the crystal's structure and ground state.", "Another structure of this formula, a measured one (COD 4104917) in space group Fd-3m, lies 110 meV per atom below the crystal."]}, "run_times": {"this_property": ["HSE06 single point with band energies (12 atoms, 96 k-points, bands at 2 k-points): 2.1 min on 16 vCPUs (AMD EPYC).", "r²SCAN+SOC single point with band energies (12 atoms, 80 k-points, with a search for the band edges): 53 s on 16 vCPUs (AMD EPYC).", "Together these used 47 vCPU-minutes.", "Of these, the runs added for a study of the band edges with spin–orbit coupling used 14 vCPU-minutes."]}}